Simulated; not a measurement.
{"formula": "ScCu5Ga2", "space_group": "P4/mmm", "property": "relaxed structure and formation energy", "method": {"name": "r²SCAN", "program": "dft", "known_error": "On alloys and other crystals with few anions or none in our tests, it missed measured formation enthalpies by 0.05 eV per atom and volumes by 1.5% on average. Its competing phases and elements may have used any of our builds. Put on one zero, their energies agreed within 0.13 meV per atom in nine of ten, but about one magnetic run in fifty ended in another state."}, "notes": ["A learned potential took the relaxation's first steps, and DFT finished it. No distortion of lower symmetry was looked for, except any that an order of spins or orbitals brings, so the crystal may be unstable against one.", "The hull is built from a list of measured and predicted phases of these elements, in the same method. Most of those were relaxed by a learned potential and then loosely by DFT, which in a few left the potential's cell as it was.", "In our tests the cohesive energies of 22 transition metals missed by 0.4 eV per atom on average, and a compound carries its elements' errors in proportion.", "The states at the Fermi level are averaged over about 0.1 eV.", "A label such as Cu1 counts that element's sites, in the structure's order.", "The formation energy is relative to hcp Sc (ferromagnetic in r²SCAN, unlike the real metal; the moments lower that metal by about 40 meV per Sc atom), fcc Cu and α-Ga.", "Our list of phases has no other structure of this formula, so none was compared."], "structure": {"cell": {"a": 4.242, "c": 5.974}, "sites": [["Sc", "1a", 0, 0, 0], ["Cu", "1d", 0.5, 0.5, 0.5], ["Cu", "4i", 0, 0.5, 0.271], ["Ga", "1b", 0, 0, 0.5], ["Ga", "1c", 0.5, 0.5, 0]], "relaxed_in": "r²SCAN", "before_relaxation": {"source": "a calculated one from the Open Quantum Materials Database", "space_group": "P4/mmm", "cell": {"a": 4.275, "c": 6.004}, "sites": [["Sc", "1a", 0, 0, 0], ["Cu", "1d", 0.5, 0.5, 0.5], ["Cu", "4i", 0, 0.5, 0.2684], ["Ga", "1b", 0, 0, 0.5], ["Ga", "1c", 0.5, 0.5, 0]]}}, "values": {"formation_energy_eV_per_atom": -0.19, "energy_above_hull_meV_per_atom": 77, "cohesive_energy_eV_per_atom": 3.84, "band_gap_eV": 0.0, "states_at_fermi_level_per_eV_per_atom": 0.27, "unenhanced_sommerfeld_coefficient_mJ_per_K2_per_mol_of_atoms": 0.64, "density_g_per_cm3": 7.76, "volume_Å3_per_atom": 13.44, "magnetic_order": "none", "dimensions_of_bonding": 3, "is_polar": false, "nearest_neighbours_Å": {"Cu–Cu": 2.52, "Cu–Ga": 2.52, "Sc–Cu": 2.67}, "neighbours": {"Sc": "8 Cu at 2.67 Å and 6 Ga (2 at 2.99 and 4 at 3.00 Å)", "Cu1": "8 Cu at 2.52 Å and 6 Ga (2 at 2.99 and 4 at 3.00 Å)", "Cu2": "7 Cu (2 at 2.52, 1 at 2.74 and 4 at 3.00 Å), 4 Ga (2 at 2.52 and 2 at 2.67 Å) and 2 Sc at 2.67 Å", "Ga1": "8 Cu at 2.52 Å and 2 Sc at 2.99 Å", "Ga2": "10 Cu (8 at 2.67 and 2 at 2.99 Å) and 4 Sc at 3.00 Å"}, "lowest_mixture_of_other_formulas": [{"formula": "Cu5Ga", "space_group": "P-62m", "share_of_atoms": 0.458, "formation_energy_eV_per_atom": -0.075, "structure_is_by_analogy": true}, {"formula": "Sc3Cu8Ga4", "space_group": "Fm-3m", "share_of_atoms": 0.417, "formation_energy_eV_per_atom": -0.37, "structure_is_by_analogy": true}, {"formula": "Sc2CuGa3", "space_group": "P3m1", "share_of_atoms": 0.125, "formation_energy_eV_per_atom": -0.629, "structure_is_by_analogy": true}], "energy_above_that_mixture_meV_per_atom": 77}, "notes_on_the_results": {"notes": ["No lower state came from starting with parallel or opposed spins."]}, "run_times": {"relaxation_and_ground_state": ["The learned potential PET-MAD, first guess at the structure, which DFT may not use (8 atoms): 16 s on 4 vCPUs (AMD EPYC).", "r²SCAN single point, 11 runs: from 7 s (8 atoms, 294 k-points, light settings) to 29 s (16 atoms, 144 k-points, spin-polarised, light settings) on 4 vCPUs (AMD EPYC), summing to 2.7 min.", "r²SCAN single point, 2 runs (16 atoms, spin-polarised, light settings): 11 s (144 k-points) and 12 s (150 k-points) on 16 vCPUs (AMD EPYC).", "r²SCAN relaxation (8 atoms, 384 k-points, 9 steps): 22 s on 4 vCPUs (AMD EPYC).", "r²SCAN single point with band energies (8 atoms, 392 k-points, bands at 207 k-points): 19 s on 4 vCPUs (AMD EPYC).", "Together these used 21 vCPU-minutes."]}}